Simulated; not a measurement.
{"formula": "PtAuBi", "space_group": "F-43m", "property": "relaxed structure and formation energy", "method": {"name": "r²SCAN", "program": "dft", "known_error": "On compounds other than oxides and halides in our tests, it missed measured formation enthalpies by 0.06 eV per atom and volumes by 1.6% on average. Its competing phases and elements may have used any of our builds. Put on one zero, their energies agreed within 0.13 meV per atom in nine of ten, but about one magnetic run in fifty ended in another state."}, "notes": ["A learned potential took the relaxation's first steps, and DFT finished it. No distortion of lower symmetry was looked for, except any that an order of spins or orbitals brings, so the crystal may be unstable against one.", "The values with spin–orbit coupling rest on a further run, with no atom moved. All the others leave it out. In our tests on four compounds of Pb, formation energies lay 0.12 eV per atom below measured enthalpies on average without the coupling, and 0.03 below with it.", "The hull is built from a list of measured and predicted phases of these elements, in the same method. Most of those were relaxed by a learned potential and then loosely by DFT, which in a few left the potential's cell as it was.", "In our tests the cohesive energies of 22 transition metals missed by 0.4 eV per atom on average, and a compound carries its elements' errors in proportion.", "Without spin–orbit coupling, which lowers free atoms of Tl, Pb, Bi and Po, the cohesive energy is too high.", "The states at the Fermi level are averaged over about 0.1 eV.", "The formation energy is relative to fcc Pt, fcc Au and rhombohedral Bi.", "Our list of phases has no other structure of this formula, so none was compared."], "structure": {"cell": {"a": 6.473}, "sites": [["Pt", "4a", 0, 0, 0], ["Au", "4c", 0.25, 0.25, 0.25], ["Bi", "4d", 0.75, 0.75, 0.75]], "relaxed_in": "r²SCAN", "before_relaxation": {"source": "a calculated one from the Alexandria database", "space_group": "F-43m", "cell": {"a": 6.538}, "sites": [["Pt", "4a", 0, 0, 0], ["Au", "4c", 0.25, 0.25, 0.25], ["Bi", "4d", 0.75, 0.75, 0.75]]}}, "values": {"formation_energy_eV_per_atom": -0.089, "energy_above_hull_meV_per_atom": 96, "cohesive_energy_eV_per_atom": 3.88, "band_gap_eV": 0.0, "states_at_fermi_level_per_eV_per_atom": 0.38, "unenhanced_sommerfeld_coefficient_mJ_per_K2_per_mol_of_atoms": 0.89, "density_g_per_cm3": 14.72, "volume_Å3_per_atom": 22.6, "magnetic_order": "none", "formation_energy_with_spin_orbit_eV_per_atom": 0.014, "band_gap_with_spin_orbit_eV": 0.0, "states_at_fermi_level_with_spin_orbit_per_eV_per_atom": 0.42, "dimensions_of_bonding": 3, "is_polar": false, "nearest_neighbours_Å": {"Pt–Au": 2.8, "Pt–Bi": 2.8}, "neighbours": {"Pt": "4 Au at 2.80 Å and 4 Bi at 2.80 Å", "Au": "4 Pt at 2.80 Å and 6 Bi at 3.24 Å", "Bi": "4 Pt at 2.80 Å and 6 Au at 3.24 Å"}, "lowest_mixture_of_other_formulas": [{"formula": "PtBi", "space_group": "P6_3/mmc", "share_of_atoms": 0.667, "formation_energy_eV_per_atom": -0.277, "structure_is_from": "the Materials Project"}, {"formula": "Au", "share_of_atoms": 0.333}], "energy_above_that_mixture_meV_per_atom": 96}, "notes_on_the_results": {"notes": ["No lower state came from starting with parallel spins."]}, "run_times": {"relaxation_and_ground_state": ["The learned potential PET-MAD, first guess at the structure, which DFT may not use (3 atoms): 10 s on 4 vCPUs (Intel Xeon).", "r²SCAN single point, 4 runs (3 atoms): from 4 s to 8 s (both of those: 8×8×8 k-mesh, spin-polarised, light settings) on 4 vCPUs, summing to 24 s.", "r²SCAN relaxation, 2 runs (3 atoms): 4 s (8×8×8 k-mesh, 2 steps) and 26 s (15×15×15 k-mesh, 4 steps) on 4 vCPUs.", "r²SCAN single point with band energies (3 atoms, 9×9×9 k-mesh, bands at 108 k-points): 15 s on 4 vCPUs (Intel Xeon).", "r²SCAN single point with density of states (3 atoms, 2,000 k-points): 8 s on 4 vCPUs (AMD EPYC).", "r²SCAN+SOC single point with density of states (3 atoms, 2,000 k-points): 7 s on 16 vCPUs (AMD EPYC).", "Together these used 7.7 vCPU-minutes."]}}